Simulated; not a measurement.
{"formula": "HfS2", "space_group": "P6_3/mmc", "property": "electric field gradients and quadrupole couplings", "method": {"name": "r²SCAN+rVV10", "program": "dft", "known_error": "In our tests on 74 crystals, 83 quadrupole couplings of various elements lay typically 10% from the measured ones, and within 25% four times in five, though small ones can be far off."}, "notes": ["The gradients are for atoms at rest. Vzz is the tensor's principal value of largest size. A coupling is the size of eQVzz/h, for the isotope's tabulated quadrupole moment Q (Stone, IAEA, INDC(NDS)-0833, 2021).", "Spin–orbit coupling is left out, which can move the gradients at and beside Hf. In our tests it moved some heavy elements' by next to nothing, and Bi's in Bi₂Se₃ by over half.", "The remaining notes are on the crystal's structure and ground state.", "The gap in r²SCAN+rVV10 is typically 20 to 30% too narrow, by our tests."], "caution": "The crystal's structure or ground state is in some doubt; see the notes after the results.", "structure": {"cell": {"a": 3.63, "c": 12.9}, "sites": [["Hf", "2a", 0, 0, 0], ["S", "4f", "1/3", "2/3", 0.1114]], "relaxed_in": "r²SCAN+rVV10", "starting_structure": "a calculated one from the Alexandria database"}, "values": {"sites": {"Hf": {"Vzz_1e21_V_per_m2": -1.22, "asymmetry": 0.0, "isotope": "177Hf", "quadrupole_coupling_size_MHz": 99.5, "highest_NQR_line_MHz": 21.3}, "S": {"Vzz_1e21_V_per_m2": -0.39, "asymmetry": 0.0, "Vzz_axis": "along c", "isotope": "33S", "quadrupole_coupling_size_MHz": 0.658, "highest_NQR_line_MHz": 0.329}}}, "ground_state": {"method": "r²SCAN+rVV10", "program": "dft", "energy_above_hull_meV_per_atom": 26, "magnetic_order": "none"}, "notes_on_the_results": {"notes": ["By Löwdin's projections, S's p orbital along the axis of Vzz holds 1.56 electrons, and the two across it 1.53 each on average. These counts move charge from anions to cations, so they compare only between sites with like neighbours, and to about 0.03 electron. In our tests an imbalance of under 0.2 electron followed the gradient poorly.", "The remaining notes are on the crystal's structure and ground state.", "The crystal lies 26 meV per atom above another structure of this formula, in space group P-3m1."]}, "run_times": {"this_property": ["r²SCAN+rVV10 single point with electric field gradients (6 atoms, 300 k-points): 6 s on 4 vCPUs (AMD EPYC).", "r²SCAN+rVV10 single point (6 atoms, 300 k-points): 8 s on 4 vCPUs (AMD EPYC).", "Together these used 56 vCPU-seconds."]}}